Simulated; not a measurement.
{"formula": "SrLa2Y", "space_group": "R-3m", "property": "magnetic moments under pressure", "method": {"name": "r²SCAN, from cells of slightly less and more volume with the shape and atoms relaxed, at 0 K", "program": "dft", "known_error": "In our tests of r²SCAN on three strongly magnetic metals, the net moment's fall with pressure was within 12% of the measured one in two of them, but three times too small in YFe₂, and in 29 crystals whose d ln m/d ln V was 1 or more, another meta-GGA found no magnetic order in half, and typically differed by a factor of two in the rest."}, "caution": "Some of these results are doubtful; see the notes after them.", "structure": {"cell": {"a": 3.823, "c": 38.467}, "sites": [["Sr", "3a", 0, 0, 0], ["La", "6c", 0, 0, 0.2429], ["Y", "3b", 0, 0, 0.5]], "relaxed_in": "r²SCAN", "starting_structure": "a calculated one from the Alexandria database"}, "values": {"log_moment_slope_with_log_volume": null, "hydrostatic_bulk_modulus_GPa": null}, "ground_state": {"method": "r²SCAN", "program": "dft", "energy_above_hull_meV_per_atom": 97, "magnetic_order": "ferromagnetic", "kind_of_order_is_decided_in_this_method": false}, "notes_on_the_results": {"notes": ["The moments end in another state, even with no strain, so the numbers that follow may be far off, and don't count as results. With 2% less and more volume (steps of 0.02 in ln V), and the shape and atoms relaxed, in the same magnetic order, the pressure changes by +0.42 and −0.41 GPa, which is a bulk modulus of 20.9 GPa. Each 1% of volume changes a by 0.33% and c by 0.34%. The integral of the spin density's size, which is 0.44 μB per atom, changes by −7.74% when squeezed and by +5.99% when stretched, but some spins turn over, so no slope is given.", "Its elastic constants didn't settle whether the structure is mechanically stable, and these results are for it with its symmetry kept.", "The remaining notes are on the crystal's structure and ground state.", "The magnetic order is undecided, since a rougher run with opposed spins, which are slight within the atomic spheres, ended near or below parallel spins and wasn't followed up. DFT often gives a metal weak moments that the real one lacks, so this one's may not be real."]}, "run_times": {"this_property": ["r²SCAN relaxation in a fixed cell, 5 runs (4 atoms, 1,568 k-points, spin-polarised): from 43 s (1 step) to 3.2 min (6 steps) on 16 vCPUs (Intel Xeon), summing to 8.0 min."]}}